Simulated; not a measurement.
{"formula": "YTiO3", "space_group": "Pnma", "property": "shifts of the vibrations at Γ with pressure", "method": {"name": "harmonic modes at Γ, from force constants by displacements in r²SCAN+U, in cells with 2% less and more volume, with the shape and atoms relaxed, in the same magnetic order", "program": "The DFT code, with our own scripts for the modes and their slopes", "known_error": "We haven't tested a magnet's slopes against measurement, but in 14 insulators without moments, half of 62 measured slopes, all under 10 cm⁻¹ per GPa, were met within 0.4."}, "notes": ["A Grüneisen parameter is −d ln ν/d ln V, and a slope is that times the frequency over the bulk modulus, both at zero pressure and 0 K.", "In our tests, two codes' Grüneisen parameters differed by up to 0.15 for lines above 170 cm⁻¹, and mostly by up to 0.4 for those from 90 to 150, and none under 90 was compared. For a line near 90 cm⁻¹ that pressure softens fast, they were −5.9 and −4.4.", "Polar modes are taken at their transverse frequencies.", "The remaining notes are on the crystal's structure and ground state.", "r²SCAN+U can choose the wrong magnetic order, or give one to a crystal that really has none.", "A U can give moments to a compound with one d electron that really has none, as it does the metal SrVO₃, and VO₂, whose ions really pair."], "caution": "The crystal's structure or ground state is in some doubt; see the notes after the results.", "structure": {"cell": {"a": 5.725, "b": 7.613, "c": 5.332}, "sites": [["Y", "4c", 0.0749, 0.25, 0.4769], ["Ti", "4a", 0, 0, 0], ["O", "4c", 0.4553, 0.25, 0.625], ["O", "8d", 0.1894, 0.5585, 0.6903]], "relaxed_in": "r²SCAN+U (U = 1.4 eV on Ti)", "starting_structure": "a measured one from the Crystallography Open Database"}, "values": {"highest_mode_slope_cm-1_per_GPa": 4.5, "highest_mode_gruneisen_parameter": 1.29, "least_gruneisen_parameter_of_modes_from_50_cm-1": 0.19, "modes": [{"frequency_cm-1": 110, "symmetry": "Au", "allowed_in": "neither Raman nor infrared", "gruneisen_parameter": 1.9, "slope_cm-1_per_GPa": 1.1, "kinetic_energy_and_motion": "Y 75%, O 17%"}, {"frequency_cm-1": 134, "symmetry": "B3u", "allowed_in": "infrared", "gruneisen_parameter": 1.6, "slope_cm-1_per_GPa": 1.1, "kinetic_energy_and_motion": "Y 73%, Ti 20%"}, {"frequency_cm-1": 141, "symmetry": "B2g", "allowed_in": "Raman", "gruneisen_parameter": 1.4, "slope_cm-1_per_GPa": 1.1, "kinetic_energy_and_motion": "Y 92%"}, {"frequency_cm-1": 147, "symmetry": "Ag", "allowed_in": "Raman", "gruneisen_parameter": 1.1, "slope_cm-1_per_GPa": 0.9, "kinetic_energy_and_motion": "Y 93%"}, {"frequency_cm-1": 148, "symmetry": "B3g", "allowed_in": "Raman", "gruneisen_parameter": 3.9, "slope_cm-1_per_GPa": 3.1, "kinetic_energy_and_motion": "Y 90%"}, {"frequency_cm-1": 149, "symmetry": "B1u", "allowed_in": "infrared", "gruneisen_parameter": 2.1, "slope_cm-1_per_GPa": 1.6, "kinetic_energy_and_motion": "Y 73%, Ti 20%"}, {"frequency_cm-1": 157, "symmetry": "B1g", "allowed_in": "Raman", "gruneisen_parameter": 4.7, "slope_cm-1_per_GPa": 3.9, "kinetic_energy_and_motion": "Y 80%, O 20%"}, {"frequency_cm-1": 162, "symmetry": "B2u", "allowed_in": "infrared", "gruneisen_parameter": 3.9, "slope_cm-1_per_GPa": 3.4, "kinetic_energy_and_motion": "O 54%, Y 31%, Ti 15%"}, {"frequency_cm-1": 164, "symmetry": "Ag", "allowed_in": "Raman", "gruneisen_parameter": 3.0, "slope_cm-1_per_GPa": 2.6, "kinetic_energy_and_motion": "Y 86%"}, {"frequency_cm-1": 178, "symmetry": "Au", "allowed_in": "neither Raman nor infrared", "gruneisen_parameter": 2.02, "slope_cm-1_per_GPa": 1.9, "kinetic_energy_and_motion": "O 44%, Ti 36%, Y 20%"}, {"frequency_cm-1": 201, "symmetry": "B2u", "allowed_in": "infrared", "gruneisen_parameter": 0.87, "slope_cm-1_per_GPa": 0.9, "kinetic_energy_and_motion": "Ti 72%, O 16%"}, {"frequency_cm-1": 204, "symmetry": "B1u", "allowed_in": "infrared", "gruneisen_parameter": 2.13, "slope_cm-1_per_GPa": 2.3, "kinetic_energy_and_motion": "Y 44%, O 33%, Ti 23%"}, {"frequency_cm-1": 217, "symmetry": "B2g", "allowed_in": "Raman", "gruneisen_parameter": 1.61, "slope_cm-1_per_GPa": 1.9, "kinetic_energy_and_motion": "Y 96%"}, {"frequency_cm-1": 227, "symmetry": "Au", "allowed_in": "neither Raman nor infrared", "gruneisen_parameter": 0.31, "slope_cm-1_per_GPa": 0.4, "kinetic_energy_and_motion": "Ti 90%"}, {"frequency_cm-1": 234, "symmetry": "B3u", "allowed_in": "infrared", "gruneisen_parameter": 2.06, "slope_cm-1_per_GPa": 2.6, "kinetic_energy_and_motion": "Y 45%, Ti 31%, O 24%"}, {"frequency_cm-1": 239, "symmetry": "B1g", "allowed_in": "Raman", "gruneisen_parameter": 4.11, "slope_cm-1_per_GPa": 5.3, "kinetic_energy_and_motion": "O 90%"}, {"frequency_cm-1": 267, "symmetry": "B3u", "allowed_in": "infrared", "gruneisen_parameter": 1.96, "slope_cm-1_per_GPa": 2.8, "kinetic_energy_and_motion": "Ti 59%, O 37%"}, {"frequency_cm-1": 271, "symmetry": "Ag", "allowed_in": "Raman", "gruneisen_parameter": 1.87, "slope_cm-1_per_GPa": 2.7, "kinetic_energy_and_motion": "O 87%"}, {"frequency_cm-1": 275, "symmetry": "Au", "allowed_in": "neither Raman nor infrared", "gruneisen_parameter": 1.06, "slope_cm-1_per_GPa": 1.6, "kinetic_energy_and_motion": "O 61%, Ti 39%"}, {"frequency_cm-1": 284, "symmetry": "B3g", "allowed_in": "Raman", "gruneisen_parameter": 2.65, "slope_cm-1_per_GPa": 4.0, "kinetic_energy_and_motion": "O 96%"}, {"frequency_cm-1": 297, "symmetry": "B1g", "allowed_in": "Raman", "gruneisen_parameter": 2.7, "slope_cm-1_per_GPa": 4.3, "kinetic_energy_and_motion": "O 98%"}, {"frequency_cm-1": 305, "symmetry": "B2g", "allowed_in": "Raman", "gruneisen_parameter": 0.81, "slope_cm-1_per_GPa": 1.3, "kinetic_energy_and_motion": "O 96%"}, {"frequency_cm-1": 306, "symmetry": "B3u", "allowed_in": "infrared", "gruneisen_parameter": 0.48, "slope_cm-1_per_GPa": 0.8, "kinetic_energy_and_motion": "O 85%"}, {"frequency_cm-1": 307, "symmetry": "B1u", "allowed_in": "infrared", "gruneisen_parameter": 1.88, "slope_cm-1_per_GPa": 3.1, "kinetic_energy_and_motion": "Ti 76%, O 20%"}, {"frequency_cm-1": 309, "symmetry": "Ag", "allowed_in": "Raman", "gruneisen_parameter": 1.34, "slope_cm-1_per_GPa": 2.2, "kinetic_energy_and_motion": "O 97%"}, {"frequency_cm-1": 322, "symmetry": "B2u", "allowed_in": "infrared", "gruneisen_parameter": 1.14, "slope_cm-1_per_GPa": 2.0, "kinetic_energy_and_motion": "Ti 59%, O 38%"}, {"frequency_cm-1": 322, "symmetry": "B2g", "allowed_in": "Raman", "gruneisen_parameter": 1.81, "slope_cm-1_per_GPa": 3.1, "kinetic_energy_and_motion": "O 93%"}, {"frequency_cm-1": 330, "symmetry": "B1u", "allowed_in": "infrared", "gruneisen_parameter": 0.85, "slope_cm-1_per_GPa": 1.5, "kinetic_energy_and_motion": "O 60%, Ti 30%"}, {"frequency_cm-1": 341, "symmetry": "B2u", "allowed_in": "infrared", "gruneisen_parameter": 0.82, "slope_cm-1_per_GPa": 1.5, "kinetic_energy_and_motion": "Ti 93%"}, {"frequency_cm-1": 344, "symmetry": "B1u", "allowed_in": "infrared", "gruneisen_parameter": 0.19, "slope_cm-1_per_GPa": 0.4, "kinetic_energy_and_motion": "O 76%, Ti 16%"}, {"frequency_cm-1": 353, "symmetry": "Au", "allowed_in": "neither Raman nor infrared", "gruneisen_parameter": 1.45, "slope_cm-1_per_GPa": 2.8, "kinetic_energy_and_motion": "Ti 67%, O 33%"}, {"frequency_cm-1": 357, "symmetry": "B3u", "allowed_in": "infrared", "gruneisen_parameter": 1.24, "slope_cm-1_per_GPa": 2.4, "kinetic_energy_and_motion": "O 45%, Ti 44%"}, {"frequency_cm-1": 358, "symmetry": "B3g", "allowed_in": "Raman", "gruneisen_parameter": 5.27, "slope_cm-1_per_GPa": 10.2, "kinetic_energy_and_motion": "O 95%; stretches Ti–O"}, {"frequency_cm-1": 374, "symmetry": "B3u", "allowed_in": "infrared", "gruneisen_parameter": 1.69, "slope_cm-1_per_GPa": 3.4, "kinetic_energy_and_motion": "Ti 53%, O 39%; stretches Ti–O"}, {"frequency_cm-1": 376, "symmetry": "B2u", "allowed_in": "infrared", "gruneisen_parameter": 2.01, "slope_cm-1_per_GPa": 4.1, "kinetic_energy_and_motion": "O 78%, Ti 18%; stretches Ti–O"}, {"frequency_cm-1": 377, "symmetry": "Au", "allowed_in": "neither Raman nor infrared", "gruneisen_parameter": 1.52, "slope_cm-1_per_GPa": 3.1, "kinetic_energy_and_motion": "O 55%, Ti 41%; stretches Ti–O"}, {"frequency_cm-1": 415, "symmetry": "Ag", "allowed_in": "Raman", "gruneisen_parameter": 1.28, "slope_cm-1_per_GPa": 2.9, "kinetic_energy_and_motion": "O 98%"}, {"frequency_cm-1": 420, "symmetry": "B1u", "allowed_in": "infrared", "gruneisen_parameter": 1.36, "slope_cm-1_per_GPa": 3.1, "kinetic_energy_and_motion": "O 71%, Ti 28%; stretches Ti–O"}, {"frequency_cm-1": 421, "symmetry": "B1u", "allowed_in": "infrared", "gruneisen_parameter": 1.58, "slope_cm-1_per_GPa": 3.6, "kinetic_energy_and_motion": "Ti 70%, O 20%; stretches Ti–O"}, {"frequency_cm-1": 443, "symmetry": "B3g", "allowed_in": "Raman", "gruneisen_parameter": 1.21, "slope_cm-1_per_GPa": 2.9, "kinetic_energy_and_motion": "O 100%"}, {"frequency_cm-1": 445, "symmetry": "Ag", "allowed_in": "Raman", "gruneisen_parameter": 1.73, "slope_cm-1_per_GPa": 4.1, "kinetic_energy_and_motion": "O 98%; stretches Ti–O"}, {"frequency_cm-1": 454, "symmetry": "B3u", "allowed_in": "infrared", "gruneisen_parameter": 0.98, "slope_cm-1_per_GPa": 2.4, "kinetic_energy_and_motion": "O 70%, Ti 29%; stretches Ti–O"}, {"frequency_cm-1": 479, "symmetry": "B2g", "allowed_in": "Raman", "gruneisen_parameter": 1.16, "slope_cm-1_per_GPa": 3.0, "kinetic_energy_and_motion": "O 99%"}, {"frequency_cm-1": 480, "symmetry": "Au", "allowed_in": "neither Raman nor infrared", "gruneisen_parameter": 2.29, "slope_cm-1_per_GPa": 5.9, "kinetic_energy_and_motion": "O 89%; stretches Ti–O"}, {"frequency_cm-1": 484, "symmetry": "B1g", "allowed_in": "Raman", "gruneisen_parameter": 2.14, "slope_cm-1_per_GPa": 5.6, "kinetic_energy_and_motion": "O 96%; stretches Ti–O"}, {"frequency_cm-1": 491, "symmetry": "B2u", "allowed_in": "infrared", "gruneisen_parameter": 2.05, "slope_cm-1_per_GPa": 5.4, "kinetic_energy_and_motion": "O 89%; stretches Ti–O"}, {"frequency_cm-1": 508, "symmetry": "B1u", "allowed_in": "infrared", "gruneisen_parameter": 1.11, "slope_cm-1_per_GPa": 3.0, "kinetic_energy_and_motion": "O 98%"}, {"frequency_cm-1": 510, "symmetry": "B3u", "allowed_in": "infrared", "gruneisen_parameter": 1.82, "slope_cm-1_per_GPa": 5.0, "kinetic_energy_and_motion": "O 92%; stretches Ti–O"}, {"frequency_cm-1": 511, "symmetry": "Ag", "allowed_in": "Raman", "gruneisen_parameter": 1.5, "slope_cm-1_per_GPa": 4.2, "kinetic_energy_and_motion": "O 99%; stretches Ti–O"}, {"frequency_cm-1": 520, "symmetry": "Au", "allowed_in": "neither Raman nor infrared", "gruneisen_parameter": 1.9, "slope_cm-1_per_GPa": 5.3, "kinetic_energy_and_motion": "O 91%; stretches Ti–O"}, {"frequency_cm-1": 522, "symmetry": "B2u", "allowed_in": "infrared", "gruneisen_parameter": 2.19, "slope_cm-1_per_GPa": 6.2, "kinetic_energy_and_motion": "O 95%; stretches Ti–O"}, {"frequency_cm-1": 522, "symmetry": "B2g", "allowed_in": "Raman", "gruneisen_parameter": 0.84, "slope_cm-1_per_GPa": 2.4, "kinetic_energy_and_motion": "O 100%"}, {"frequency_cm-1": 538, "symmetry": "B1u", "allowed_in": "infrared", "gruneisen_parameter": 1.23, "slope_cm-1_per_GPa": 3.6, "kinetic_energy_and_motion": "O 88%; stretches Ti–O"}, {"frequency_cm-1": 553, "symmetry": "B3u", "allowed_in": "infrared", "gruneisen_parameter": 1.0, "slope_cm-1_per_GPa": 3.0, "kinetic_energy_and_motion": "O 76%, Ti 23%"}, {"frequency_cm-1": 614, "symmetry": "B2g", "allowed_in": "Raman", "gruneisen_parameter": 0.93, "slope_cm-1_per_GPa": 3.1, "kinetic_energy_and_motion": "O 100%; stretches Ti–O"}, {"frequency_cm-1": 639, "symmetry": "B1g", "allowed_in": "Raman", "gruneisen_parameter": 1.69, "slope_cm-1_per_GPa": 5.8, "kinetic_energy_and_motion": "O 96%; stretches Ti–O"}, {"frequency_cm-1": 643, "symmetry": "B3g", "allowed_in": "Raman", "gruneisen_parameter": 1.29, "slope_cm-1_per_GPa": 4.5, "kinetic_energy_and_motion": "O 100%; stretches Ti–O"}], "bulk_modulus_GPa": 186, "percent_change_of_axes_for_1_percent_of_volume": {"a": 0.17, "b": 0.45, "c": 0.38}}, "measured": ["Measured: bulk modulus 163 GPa (GdFeO3-type perovskite, isothermal, from high-pressure compression).", "Measured: bulk modulus 163 GPa (orthorhombic perovskite (GdFeO3 type), 295 K, synchrotron powder XRD in diamond-anvil cell)."], "ground_state": {"method": "r²SCAN+U", "program": "dft", "energy_above_hull_meV_per_atom": 0, "magnetic_order": "ferromagnetic"}, "notes_on_the_results": {"notes": ["A separate calculation of its harmonic spectrum, by frozen waves, found no imaginary mode at its own wavevectors.", "The remaining notes are on the crystal's structure and ground state.", "Only estimates put some other structures of this formula higher, so one may still be lower. They rest partly on a stored DFT result in the DFT code's r²SCAN+U+rVV10, shifted by a fit to the scale of the DFT code's r²SCAN+U, and partly on a structure that a learned potential relaxed, and DFT didn't."]}, "run_times": {"this_property": ["r²SCAN+U relaxation in a fixed cell, 8 runs (20 atoms, 180 k-points, spin-polarised): from 23 s (2 steps) to 49 s (4 steps) on 16 vCPUs, summing to 4.4 min.", "r²SCAN+U finite-difference Γ-point phonons with their ground state, 3 runs (20 atoms, 96 k-points, spin-polarised): 9.3 to 11 min each on 16 vCPUs (AMD EPYC), summing to 30 min.", "Together these used 9.1 vCPU-hours."]}}